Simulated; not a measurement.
{"formula": "K2MnZr2Te6", "space_group": "C2/m", "property": "effective masses", "method": {"name": "r²SCAN+rVV10 without spin–orbit coupling or phonons, as the bare bands' conductivity masses, averaged over each edge's carriers at 300 K", "program": "The DFT code and BoltzTraP2 26.3.1", "known_error": "We have no test on magnets, whose masses depend strongly on the functional."}, "notes": ["A carrier's mass is the harmonic mean over directions.", "The distance to the next band is the least at one k-point, among the states within 0.1 eV of the edge.", "The masses are averaged over magnetic domains.", "The moments are held in their order, which a real crystal may have lost at 300 K. Another order, even of nearly the same energy, can halve or double a heavy mass.", "The remaining notes are on the crystal's structure and ground state.", "Without a U, the gap in r²SCAN+rVV10 of a compound with moments on an open d shell can be several times too narrow.", "With spin–orbit coupling a gap in r²SCAN+rVV10 is usually too narrow, so it needn't be nearer the real one than the gap without.", "r²SCAN+rVV10 can choose the wrong magnetic order, or give one to a crystal that really has none."], "caution": "Some of these results are doubtful; see the notes after them.", "structure": {"cell": {"a": 7.206, "b": 12.488, "c": 8.61, "beta": 106.3}, "sites": [["K", "4g", 0, 0.1664, 0], ["Mn", "2c", 0, 0, 0.5], ["Zr", "4h", 0, 0.332, 0.5], ["Te", "4i", 0.2706, 0, 0.2998], ["Te", "8j", 0.2351, 0.165, 0.7005]], "relaxed_in": "r²SCAN+rVV10", "starting_structure": "a calculated one from the Alexandria database"}, "values": {"electron_mass_mₑ": 0.98, "electron_masses_by_direction_mₑ": {"at 4° from a": 0.59, "along b": 0.88, "at 4° from the normal to the ab plane": 4.3}, "electron_density_of_states_mass_mₑ": 3.6, "effective_density_of_conduction_states_at_300_K_per_cm3": 1.7e+20, "distance_to_the_next_conduction_band_of_its_spin_eV": 0.01, "hole_mass_mₑ": 0.69, "hole_masses_by_direction_mₑ": {"along b": 0.39, "along a": 0.62, "normal to the ab plane": 10}, "hole_density_of_states_mass_mₑ": 2.0, "effective_density_of_valence_states_at_300_K_per_cm3": 7.1e+19, "distance_to_the_next_valence_band_of_its_spin_eV": 0.0}, "ground_state": {"method": "r²SCAN+rVV10", "program": "dft", "energy_above_hull_meV_per_atom": 26, "magnetic_order": "antiferromagnetic"}, "notes_on_the_results": {"notes": ["Spin–orbit coupling, which is left out, takes much of r²SCAN+rVV10's gap, so the real masses may be far from these, and even several times lighter.", "Two bands of one spin meet at the valence top, to within 5 meV.", "The magnetic cell is twice as large as the crystal's primitive cell. That folds the bands, so the next band can be the same one, brought from another wavevector.", "The interpolation failed our checks on a uniform k-mesh of 90 points, so these masses are from one of 192, with any finer points near the band edges.", "The remaining notes are on the crystal's structure and ground state.", "The ground state's band edges weren't searched for again with spin–orbit coupling, so its gap with that may be too wide."]}, "run_times": {"this_property": ["r²SCAN+rVV10 single point with band energies, 15 runs (22 atoms, 72 k-points, spin-polarised): from 33 s (bands at 46 k-points) to 6.5 min (bands at 354 k-points) on 16 vCPUs, summing to 63 min.", "BoltzTraP2, band interpolation and Boltzmann transport (22 atoms, 18 bands, 605 irreducible k-points): 53 s on 4 vCPUs (AMD EPYC).", "BoltzTraP2, band interpolation and Boltzmann transport (22 atoms, 18 bands, 2,316 irreducible k-points): 2.2 min on 32 vCPUs (Intel Xeon).", "Together these used 18 vCPU-hours."]}}